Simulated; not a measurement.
{"formula": "DyFe6Ge6", "space_group": "Cmcm", "property": "Bader charges", "method": {"name": "r²SCAN, with Bader's analysis of the density", "program": "our DFT code", "known_error": "In our tests on ten compounds of lanthanides with 4f in the core, our DFT code's charge on the lanthanide was 0.03 to 0.08 e higher than VASP's, and no other element's differed by more."}, "notes": ["Sites are numbered by element in the order of the structure's list, and are given only where an element's atoms differ by 0.05 e or more.", "A Bader charge is not an oxidation state: in a salt it's usually smaller, and in an alloy it also counts how the atoms share the space.", "Our own script averages the atoms' charges, and gives any maximum of the density on a bond between two like atoms of a non-metal or metalloid to those atoms.", "Electrons between the atoms, as in an electride, count as an atom's unless the density has a maximum there.", "The remaining notes are on the crystal's structure and ground state.", "Dy is calculated as trivalent, with its 4f electrons held in the core, so their moment and levels are left out. Its PAW file is pslibrary's, regenerated with an added f projector that was set by agreement with VASP.", "r²SCAN can give a metal moments that are too large, or that the real one lacks, and can choose the wrong order."], "values": {"mean_charges_e": {"Dy": 1.48, "Fe": 0.15, "Ge": -0.39}, "charges_of_unlike_sites_e": {"Ge1": -0.32, "Ge2": -0.16, "Ge3": -0.51, "Ge4": -0.65, "Ge5": -0.36}, "mean_basin_volumes_Å3": {"Dy": 15.0, "Fe": 11.7, "Ge": 16.6}}, "structure": {"cell": {"a": 8.17, "b": 17.683, "c": 5.123}, "sites": [["Dy", "4c", 0, 0.1274, 0.25], ["Fe", "8d", 0.25, 0.25, 0], ["Fe", "8e", 0.2497, 0, 0], ["Fe", "8g", 0.2496, 0.3751, 0.25], ["Ge", "4c", 0, 0.2952, 0.25], ["Ge", "4c", 0, 0.46, 0.25], ["Ge", "4c", 0, 0.7898, 0.25], ["Ge", "4c", 0, 0.9579, 0.25], ["Ge", "8g", 0.1538, 0.6247, 0.25]], "relaxed_in": "r²SCAN", "starting_structure": "a calculated one from the Materials Project"}, "ground_state": {"method": "r²SCAN", "program": "our DFT code", "energy_above_hull_meV_per_atom": 0, "magnetic_order_without_4f_moments": "antiferromagnetic"}, "run_times": {"this_property": ["Our DFT code, r²SCAN single point with Bader charges (52 atoms, 112 k-points, spin-polarised): 9.6 min on 16 vCPUs (AMD EPYC)."]}}